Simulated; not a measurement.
{"formula": "Ca2AlTaO6", "space_group": "P2_1/c", "property": "the electronic and static permittivities, Born charges and optical vibrations at Γ", "method": {"name": "the dielectric response, starting from the crystal as relaxed in HSE06", "program": "our DFT code", "run_in": "HSE06", "by_quantity": ["birefringence: HSE06, of the electrons alone, at long wavelengths; in size", "refractive index: HSE06, of the electrons alone, at long wavelengths"], "in_general": "Perturbation theory gives the electronic permittivity and, except in most magnets, the Born charges. Where it can't take the ground state's functional, another stands in. Harmonic vibrations give the ions' part. Against measurements, r²SCAN's electronic permittivity was typically 5% off (HSE06's 2%), at worst 31% high or 66% low, and the top frequency 3%. Across 120 crystals, r²SCAN's static permittivity was typically 4% off below 20, and 21% above. Our DFT code gives the electrons' response and force constants. A repeat uses VASP. Our own scripts take slopes where runs give only forces or Berry phases, impose symmetry and sum rules, find the modes, and apply Gonze and Lee's formulas.", "caveats": ["Our DFT code calculated the response to a field and the vibrations at Γ by perturbation theory in HSE06, for the relaxed crystal. The force constants come from a coarser k-mesh than usual, and are corrected by the change that r²SCAN shows between the two. The field's k-mesh was a little too coarse. So the response is corrected by two thirds of the change that r²SCAN shows from that mesh to a converged one, since HSE06's electronic permittivity changed by about that share in our tests.", "Those differ slightly, which adds to the error of any difference between the runs, and can by itself fail a check."]}, "structure": {"cell": {"a": 5.36, "b": 5.423, "c": 9.297, "beta": 125.08}, "sites": [["Ca", "4e", 0.2416, 0.0353, 0.749], ["Al", "2a", 0, 0, 0], ["Ta", "2d", 0.5, 0, 0.5], ["O", "4e", 0.1718, 0.2172, 0.4632], ["O", "4e", 0.2455, 0.7098, 0.4626], ["O", "4e", 0.3167, 0.0164, 0.2456]], "relaxed_in": "HSE06", "starting_structure": "a calculated one from the Open Quantum Materials Database"}, "values": {"electronic_permittivity": 3.8, "static_permittivity": 21.8, "refractive_index": 1.951, "birefringence": 0.012, "lowest_optical_vibration_at_Γ_in_cm⁻¹": 106, "highest_vibration_at_Γ_without_the_longitudinal_shift_in_cm⁻¹": 861, "highest_vibration_at_Γ_with_the_longitudinal_shift_in_cm⁻¹": 861}, "notes_on_the_results": {"notes": ["Our DFT code calculated the response to a field and the vibrations at Γ by perturbation theory in HSE06, for the relaxed crystal. The force constants come from a coarser k-mesh than usual, and are corrected by the change that r²SCAN shows between the two. The field's k-mesh was a little too coarse. So the response is corrected by two thirds of the change that r²SCAN shows from that mesh to a converged one, since HSE06's electronic permittivity changed by about that share in our tests. Uncorrected, its mean is 3.77.", "Electronic permittivity ε∞, with the ions held: 3.80 along b, and from 3.78 to 3.83 in the plane of a and c, with a mean of 3.80. Well below the gap and above the vibrations, the mean gives a refractive index of 1.951, and the birefringence is 0.012.", "Born charges in e, as means over directions: Ca +2.45, Al +3.77, Ta +6.05, O1 −2.45 (principal values −3.67, −1.84 and −1.83), O2 −2.46 (principal values −3.74, −1.84 and −1.80), O3 −2.46 (principal values −3.70, −1.92 and −1.76).", "Static permittivity, with the ions free and the cell held: 22.2 along b, and from 20.6 to 22.6 in the plane of a and c, with a mean of 21.8. Of the 18.0 that the ions add to the mean, 2.79 comes from the vibration at 273 cm⁻¹ (kinetic energy 62% O and 31% Ta), 2.42 from that at 273 cm⁻¹ (59% O and 30% Ta) and 1.92 from that at 281 cm⁻¹ (72% O and 20% Ta). The lowest vibration that adds 0.1 or more is at 109 cm⁻¹ (67% Ta and 25% Ca), and adds 0.14. The polar vibrations' mean frequency, weighted by what each adds and taken over inverse squares, is 241 cm⁻¹.", "Optical vibrations at Γ, without the longitudinal shift, run from 106 to 861 cm⁻¹, and number 57. The lowest one's kinetic energy is 68% Ta, 20% Ca and 10% O, and the highest one's 100% O. With the field that a long polar wave brings, the polar vibrations reach 799 cm⁻¹ at most, so the highest frequency is still the 861 of one that isn't polar."]}, "run_times": {"this_calculation": ["Our DFT code, HSE06 DFPT Γ-point phonons with their ground state (20 atoms, 18 k-points): 5.8 min on 16 vCPUs (AMD EPYC).", "Our DFT code, r²SCAN DFPT Γ-point phonons with their ground state, 2 runs (20 atoms): 12 s (18 k-points) and 16 s (36 k-points) on 16 vCPUs (AMD EPYC).", "Our DFT code, HSE06 single point (20 atoms, 12 k-points): 8 s on 16 vCPUs (AMD EPYC).", "Our DFT code, HSE06 DFPT permittivity and Born charges with their ground state (20 atoms, 12 k-points): 2.6 min on 16 vCPUs (AMD EPYC).", "Our DFT code, r²SCAN DFPT permittivity and Born charges with their ground state (20 atoms, 12 k-points): 34 s on 16 vCPUs (Intel Xeon).", "Our DFT code, r²SCAN DFPT permittivity and Born charges with their ground state (20 atoms, 36 k-points, further k-points of its own for the field's response): 10 s on 16 vCPUs (AMD EPYC).", "Together these used 2.6 vCPU-hours."]}}